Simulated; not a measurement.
{"material": "amorphous C₈₂Si₁₈ at 2.303 g/cm³", "nominal_atomic_percent": {"C": 82.0, "Si": 18.0}, "how_its_cells_were_made": "Learned potentials (NEPs) cooled 6 melts of about 100 atoms (starting temperature 3900 to 4500 K) at 140 to 160 K/ps, at the stated density. Of several coolings of each, the amorphous one of lowest energy was annealed by the learned potential PET-MAD. The amorphous ones were 5 from NEP89. VASP, in r²SCAN+rVV10 without spin, then relaxed each glass's atoms at 0 K. Springs hindered gas molecules from forming while it was hot. The density is an input. So fast a quench leaves far more dangling bonds than a real film has, and the composition may really crystallise or unmix.", "remarks": ["Some of these results are doubtful; see the notes after them."], "cells": 5, "density": {"method": "It's an input.", "g_per_cm3": 2.3}, "pressure": {"method": "The static pressure at that density, in r²SCAN+rVV10 by our DFT code.", "known_error": "It was within 1.5 GPa of VASP's in 19 films. It depends on the quench, and isn't a prediction of a deposited film's stress.", "gpa": -2.2}, "thermal_conductivity": {"method": "Calculated by the harmonic theory of Allen and Feldman, in r²SCAN+rVV10 without spin, by our plane-wave PAW DFT code. That relaxed each cell's atoms again at its volume, to 0.003 eV/Å, and found its force constants by perturbation theory, at 500 eV and the k-point (¼, ¼, ¼). They were interpolated to 4×4×4 wavevectors. The long-ranged forces of the Born charges are left out in every cell, where the filled and empty levels at that k-point, which may be a defect's, lie within 0.5 eV, and the levels there are smeared by 0.05 eV. A mode's diffusivity sums its couplings to the others by the heat flux, and we gave that sum's delta function a Gaussian's standard deviation of 2.2 to 2.3 meV, which is four spacings of the lower half of the modes. The modes have Bose–Einstein statistics, and the structure is frozen at every temperature. Anharmonicity, the long free paths of sound waves, any electrons' heat and a film's interfaces are left out.", "known_error": "It failed its check, and can read far too low. For 17 films of silicon nitride, silicon and carbon at room temperature, it gave a median 0.7 of the measured value, and 0.4 to 1.0 for eight in ten. It told them apart no better than one constant does. Hydrogenated silicon came out at a third of the measured value, and a bulk diamond-like carbon at under a tenth. Three carbon films read 0.8 to 1.5 at room temperature, and 0.4 to 0.9 at 100 K.", "numerical_tests": "In tests on ten networks' cells, more k-points moved the value at 300 K by 1% or less, and the Born charges' forces by up to 3%. Twice the atoms raised silicon's by 11%. VASP's force constants, with our own sum, agreed within about 1% in one cell.", "cautions": ["Some of these results are doubtful; see the notes after them."], "at_300_k_w_per_m_k": 1.24, "its_standard_error_over_the_cells": 0.04, "by_cell_at_300_k_w_per_m_k": {"1": 1.25, "2": 1.2, "3": 1.16, "4": 1.38, "5": 1.22}, "thermal_diffusivity_at_300_k_mm2_per_s": 0.696, "by_temperature_w_per_m_k": {"100 K": 0.423, "150 K": 0.696, "200 K": 0.923, "250 K": 1.1, "300 K": 1.24, "400 K": 1.44, "500 K": 1.56, "600 K": 1.64}, "notes_on_the_results": {"cautions": ["In every cell, halving or doubling the Gaussian changes the value at 100 K by 11 to 17%."]}}, "minimum_thermal_conductivity": {"method": "Cahill and Pohl's formula, for comparison, with the speeds of sound from Voigt's averages of VASP's r²SCAN+rVV10 elastic constants. For those a learned potential proposed how the ions follow a strain.", "known_error": "For 17 films, the value at 300 K was a median 0.75 of the measured one, and 0.55 to 1.5 for eight in ten. It told them apart no better than one constant does.", "longitudinal_and_transverse_speeds_km_per_s": [10.5, 6.16], "at_300_k_w_per_m_k": 1.6, "at_high_temperature_w_per_m_k": 2.6}, "thermodynamics": {"method": "Our harmonic sums over the same r²SCAN+rVV10 modes of our DFT code, at constant volume.", "known_error": "They weren't checked against measurements. They leave out anharmonicity, expansion, the glass transition and the configurational entropy.", "heat_capacity_j_per_g_k": {"100 K": 0.173, "150 K": 0.335, "200 K": 0.496, "250 K": 0.644, "300 K": 0.776, "400 K": 0.99, "500 K": 1.15, "600 K": 1.26}, "vibrational_entropy_at_300_k_j_per_k_and_mole_of_atoms": 8.28, "zero_point_energy_mev_per_atom": 138.0}, "vibrations": {"method": "Our sums over the same harmonic r²SCAN+rVV10 modes and Allen–Feldman diffusivities of our DFT code, with the cells pooled. A participation ratio is 1 where all atoms share a mode's energy equally.", "known_error": "They weren't checked against measurements. In four cells of various glasses, VASP's wavenumbers agreed within about 5 cm⁻¹ (root mean square). So small a cell describes the lowest band poorly, and overstates a localised mode's participation ratio.", "columns": ["per cent of the modes", "their mean diffusivity in mm²/s", "per cent of the conductivity at 300 K", "their mean participation ratio at Γ"], "by_wavenumber_per_cm": {"0 to 200": [6.5, 1.301, 25.4, 0.29], "200 to 400": [18.2, 0.819, 38.9, 0.37], "400 to 600": [18.7, 0.587, 21.8, 0.43], "600 to 800": [17.9, 0.406, 9.7, 0.39], "800 to 1000": [11.1, 0.326, 3.0, 0.25], "1000 to 1200": [9.2, 0.212, 0.9, 0.22], "1200 to 1400": [10.1, 0.102, 0.3, 0.18], "1400 to 1600": [7.3, 0.055, 0.1, 0.11], "1600 to 1800": [0.5, 0.016, 0.0, 0.04], "1800 to 2000": [0.3, 0.002, 0.0, 0.03], "2000 to 2200": [0.1, 0.0, 0.0, 0.02]}}, "notes_on_the_results": {"remarks": ["1 of the 6 melts ended with crystallites or stacked layers, and is left out."]}, "run_times": ["r²SCAN+rVV10 relaxation, perturbation theory and Allen–Feldman sums in our DFT code, 5 runs (100 atoms): 388 to 495 s each on 16 vCPUs (AMD EPYC)."]}